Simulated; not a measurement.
{"formula": "LaAu2", "space_group": "P6/mmm", "property": "plasma frequency and Fermi velocity", "method": {"name": "r²SCAN", "program": "The DFT code and BoltzTraP2 26.3.1", "known_error": "In our tests on 28 metals, its plasma frequencies missed the measured ones by 13% in the median and were mostly too high, most of all in the magnets Fe and FeSn, at 1.7 and 2.6 times the measured."}, "notes": ["BoltzTraP2 interpolated the bands from 520 irreducible k-points. The sums over the Fermi surface are at 300 K, without spin–orbit coupling. The plasma frequency is Drude's, unscreened. All electrons are taken to have one mean free path λ, which isn't calculated. Correlations that make electrons heavier are left out."], "structure": {"cell": {"a": 4.757, "c": 3.721}, "sites": [["La", "1a", 0, 0, 0], ["Au", "2d", "1/3", "2/3", 0.5]], "relaxed_in": "r²SCAN", "starting_structure": "a calculated one from the Alexandria database"}, "values": {"plasma_frequency_eV": 4.97, "rms_fermi_velocity_1e5_m_per_s": 5.69, "resistivity_times_mean_free_path_1e-16_ohm_m2": 12.3, "lowest_plasma_frequency_eV": 4.23, "highest_plasma_frequency_eV": 5.3, "resistivity_times_mean_free_path_along_best_axis_1e-16_ohm_m2": 10.9, "resistivity_times_mean_free_path_along_worst_axis_1e-16_ohm_m2": 16.5}, "ground_state": {"method": "r²SCAN", "program": "dft", "energy_above_hull_meV_per_atom": 0, "magnetic_order": "none"}, "notes_on_the_results": {"notes": ["The plasma frequency is 5.30 eV in the ab plane and 4.23 along c, with a root mean square of 4.97. On their own k-mesh, these sums have 0.71 states per eV and atom at the Fermi level.", "The resistivity times λ is 10.9 × 10⁻¹⁶ Ω m² in the ab plane and 16.5 along c, with a harmonic mean of 12.3."]}, "run_times": {"this_property": ["r²SCAN single point with band energies, 5 runs (3 atoms, 704 k-points): from 7 s to 9 s (both of those: bands at 320 k-points) on 4 vCPUs (AMD EPYC), summing to 40 s.", "BoltzTraP2, band interpolation and Boltzmann transport, 3 runs (3 atoms, 3 bands): from 8 s (98 irreducible k-points) to 12 s (520 irreducible k-points) on 4 vCPUs (Intel Xeon), summing to 28 s.", "Together these used 4.5 vCPU-minutes."]}}